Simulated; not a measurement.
{"material": "amorphous SiO₂/largely crystalline HfO₂ with an oxide layer of 50% La and 50% Nb, at 10.9×10¹⁴ cations/cm²", "family": "thinner and thicker dipole layers between amorphous silica and largely crystalline hafnia", "design": {"dopant": "La", "codopant": "Nb", "share": 50, "cations": 12}, "added_cations_1e14_per_cm2": {"La": 5.44, "Nb": 5.44}, "method": "Learned potentials made this structure. NEP89 quenched the two films, and PET-MAD relaxed them, and then, with every mass set to 25 u, melted the middle of the stack at 5000 K, held it at 3200 K for 4.5 ps, cooled it to 1400 K in 9 ps and then to 100 K, and relaxed it. r²SCAN at 500 eV (PAW, Γ point, dipole correction) then relaxed it for up to 12 steps, towards 0.12 eV/Å. Atoms tagged 0 stayed where the potentials put them, and those tagged 2 moved as one body. The undoped stacks' and crystalline oxides' values were calculated beforehand in the DFT code, with the same PAW files. A threshold shift is the vacuum step of a blank, which is the same stack with a layer of HfO₂, less this stack's. The blank's layer has as many cations as this one. What HSE06 adds to the blank is taken from a blank with eight. No cell was tested for whether bonds still join the silica to the hafnia.", "check_against_measurements": "At this dose the method failed its check. With La, Al and Y, mean shifts from the blank were 0.37 V off, where predicting no shift gives 0.29, though the three came out in the measured order. From the stack with no layer, which wasn't the check's zero, they were 0.20 V off. The measured values were interpolated or scaled from other doses, and the other elements and quantities are unchecked at this one. Measured with La alone, in other stacks: −55 mV for each 10¹⁴/cm² (Suarez-Segovia et al., IEEE Electron Device Letters), and −0.35 V from a cap of unknown dose (Sato et al., VLSI Symposium 2008). No measured shift was compared for Nb.", "limits": "There is no silicon channel, gate metal or fixed charge, and the layer was put at the interface by hand. The potentials have no explicit long-range electrostatics. PET-MAD's energies favour large dipoles more than r²SCAN's do, so it probably exaggerates differences between layers. The slab's free faces can set its gap. The melt's height is fixed by an assumed volume for each oxide, which the added thickness mostly repeats.", "note": "This is one small glass. Its step scatters from glass to glass by 0.6 to 1.2 V, depending on the layer, so only the mean of many is a prediction. A state's shares are as the DFT code divides it among the atoms, and another division would give other shares.", "zero_of_the_shifts": "The blank only adds HfO₂ to HfO₂, which should shift nothing, yet its vacuum step lies 0.41 ± 0.05 V from that of the stack with no layer, for an unknown cause. So the zero of these shifts is unsure by about that much, and those from the blank were mostly more negative than the measured ones.", "threshold_shift_of_all_cells_V": {"mean": -0.447, "standard_error": 0.075, "cells": 128, "mean_from_the_stack_with_no_layer": -0.037}, "r2SCAN": {"vacuum_step_hafnia_less_silica_eV": -0.84, "slab_gap_eV": 3.403, "highest_filled_state_shares": {"O": 0.94, "Si": 0.0, "Hf": 0.03, "La": 0.0, "Nb": 0.02}, "lowest_empty_state_shares": {"O": 0.31, "Si": 0.01, "Hf": 0.01, "La": 0.01, "Nb": 0.66}, "threshold_shift_V": -0.597, "largest_force_left_eV_per_angstrom": 1.234, "dopants": {"La": {"effective_coordination_number": 4.82, "oxygen_bond_angstrom": 2.376, "share_of_its_oxygens_on_Si": 0.17, "share_of_its_oxygens_on_Hf": 0.35}, "Nb": {"effective_coordination_number": 4.82, "oxygen_bond_angstrom": 1.924, "share_of_its_oxygens_on_Si": 0.15, "share_of_its_oxygens_on_Hf": 0.41}}, "Si_O_Si_bridges": 44, "oxygens_on_one_Si": 8, "O_O_bonds": 0}, "structure_from_the_learned_potentials": {"cell_angstrom": [10.5, 10.5, 31.0], "elements": "O O O O Si O Si O O O O O Si O O Si Si Si O Si Si O O O Si O Si O O Si O O O Si O O O O O Si Si O O Si O O O O O Si Si O O O O O O Si Si O Si O O O Si Si O O Si O O Si O Hf Hf O O O O O O O O O O O O Hf O O Hf Hf O O O Hf Hf O O Hf O Hf Hf O Hf Hf Hf Hf O O Hf O Hf O O O O O O O O O O Hf O O O O Hf Hf Hf Hf O O O O Hf O Hf O O Hf O O La O O O La O La O O Nb O O La La O O O Nb O Nb Nb O O O O O Nb O O O O O O O La Nb", "tags": "010011110010000101000110111100010010000011101100100010111111000110101101212112222211122112221222111211121121112222121111211121222112122222212111111111111111111111111111111111111111", "positions_angstrom": [[7.958, 3.794, 7.531], [6.324, 8.937, 9.958], [5.118, 6.359, 5.231], [9.864, 5.05, 5.98], [3.019, 9.352, 9.569], [0.747, 3.135, 9.698], [3.89, 4.651, 10.332], [4.12, 6.44, 12.684], [9.252, 0.925, 7.682], [0.346, 1.408, 5.55], [4.487, 3.686, 11.485], [6.62, 9.999, 7.545], [1.799, 3.466, 8.494], [5.679, 4.941, 7.32], [5.818, 0.955, 5.372], [4.158, 10.09, 13.56], [1.825, 1.175, 6.227], [6.317, 8.855, 11.588], [1.164, 7.209, 6.438], [4.845, 2.131, 5.923], [5.746, 4.946, 5.687], [6.641, 3.217, 9.547], [6.719, 2.236, 11.892], [1.703, 10.051, 6.233], [1.86, 0.359, 12.005], [6.428, 7.256, 11.739], [6.527, 6.08, 10.643], [6.935, 4.816, 11.6], [5.318, 7.782, 7.561], [0.31, 5.913, 7.012], [3.46, 8.271, 5.886], [1.056, 9.703, 12.733], [8.858, 8.914, 8.712], [5.643, 9.071, 8.494], [3.315, 8.083, 10.571], [2.117, 8.838, 8.311], [7.311, 4.863, 5.222], [4.976, 3.59, 5.171], [1.847, 2.175, 7.515], [2.095, 8.552, 6.713], [8.999, 7.333, 9.252], [5.051, 0.244, 14.74], [7.685, 0.742, 9.797], [9.296, 1.217, 6.053], [10.48, 4.665, 13.512], [3.278, 3.769, 9.109], [4.357, 10.012, 8.812], [9.771, 6.56, 8.037], [7.563, 6.492, 9.451], [6.4, 3.652, 8.004], [5.002, 7.804, 5.961], [8.697, 2.614, 5.477], [9.748, 7.189, 10.64], [8.28, 0.032, 5.504], [10.213, 0.475, 9.913], [9.067, 2.694, 10.835], [5.101, 5.671, 9.933], [8.938, 0.021, 8.984], [7.536, 2.207, 10.465], [1.577, 7.15, 12.501], [6.719, 10.214, 5.908], [3.318, 1.574, 5.649], [5.481, 2.404, 7.433], [0.942, 1.716, 11.83], [0.002, 1.933, 10.542], [8.514, 4.124, 6.035], [2.354, 0.004, 10.473], [6.064, 8.851, 5.283], [5.924, 3.688, 12.266], [5.061, 9.592, 12.266], [1.253, 4.799, 7.744], [2.976, 6.938, 11.71], [6.285, 2.448, 24.005], [9.036, 9.357, 21.587], [7.75, 2.446, 25.398], [10.264, 7.733, 22.172], [10.248, 4.166, 22.204], [1.032, 5.948, 24.009], [1.032, 9.453, 24.005], [1.034, 2.451, 24.015], [9.008, 9.461, 23.808], [3.796, 7.702, 25.764], [9.925, 0.701, 22.215], [4.671, 9.363, 20.13], [1.741, 6.882, 15.274], [6.602, 4.194, 25.827], [3.759, 9.462, 23.809], [8.403, 9.594, 18.597], [6.861, 8.197, 18.522], [3.794, 4.2, 25.775], [5.172, 7.696, 24.299], [7.754, 5.945, 25.397], [9.49, 1.031, 14.613], [1.357, 7.701, 25.817], [9.01, 2.449, 23.816], [5.166, 0.698, 24.297], [6.254, 4.02, 20.538], [2.265, 0.787, 21.781], [1.316, 9.84, 15.474], [10.416, 0.701, 24.3], [7.534, 2.622, 16.297], [6.165, 7.902, 20.419], [3.333, 9.476, 21.693], [6.607, 7.696, 25.823], [3.754, 6.007, 21.641], [5.733, 0.747, 19.938], [7.754, 9.45, 25.394], [3.517, 2.454, 21.689], [1.483, 4.423, 18.316], [4.366, 0.73, 18.23], [2.504, 5.948, 25.394], [6.281, 9.448, 24.009], [2.503, 2.45, 25.403], [9.042, 4.2, 25.771], [2.486, 4.333, 21.675], [1.35, 0.698, 25.827], [4.906, 7.76, 22.17], [3.062, 4.872, 16.43], [9.567, 0.208, 19.907], [7.415, 4.264, 18.938], [9.041, 0.698, 25.773], [2.413, 7.608, 21.715], [7.711, 7.423, 21.609], [9.076, 5.97, 21.763], [6.599, 0.698, 25.823], [7.414, 9.685, 15.466], [3.792, 0.701, 25.771], [1.354, 4.202, 25.829], [10.419, 7.701, 24.296], [8.931, 2.523, 21.702], [0.982, 7.584, 20.098], [10.418, 4.198, 24.303], [4.789, 2.656, 20.026], [9.009, 5.951, 23.812], [9.046, 7.702, 25.765], [3.762, 5.946, 23.811], [2.503, 9.453, 25.393], [3.759, 2.453, 23.817], [5.166, 4.195, 24.303], [10.39, 5.834, 20.232], [6.283, 5.944, 24.012], [1.044, 4.171, 20.251], [7.181, 2.076, 20.824], [6.871, 7.159, 14.549], [0.507, 4.718, 15.611], [9.502, 10.243, 17.116], [2.232, 2.427, 19.993], [1.629, 9.509, 20.271], [0.116, 5.31, 11.55], [10.239, 2.625, 20.176], [7.14, 1.497, 14.448], [2.771, 6.177, 19.723], [4.942, 4.154, 22.193], [2.672, 6.253, 17.763], [6.901, 0.382, 18.343], [1.202, 7.347, 18.047], [5.244, 9.551, 17.021], [4.657, 5.986, 14.876], [1.069, 2.356, 16.104], [5.83, 3.719, 13.845], [4.03, 7.371, 17.158], [7.482, 4.315, 17.065], [7.577, 9.389, 12.514], [0.14, 0.693, 15.973], [1.334, 8.331, 14.202], [1.24, 0.83, 18.272], [5.931, 5.084, 16.56], [8.966, 5.218, 16.505], [9.564, 8.321, 19.813], [4.822, 0.748, 22.008], [8.004, 8.493, 14.22], [2.598, 5.551, 10.803], [7.24, 9.764, 20.74], [5.406, 5.947, 20.323], [3.345, 8.797, 14.121], [7.798, 4.39, 21.747], [9.85, 8.052, 14.333], [3.167, 0.713, 12.907], [2.906, 2.509, 17.691], [0.91, 0.837, 20.051]]}, "structure_after_r2SCAN": {"cell_angstrom": [10.5, 10.5, 31.0], "elements": "O O O O Si O Si O O O O O Si O O Si Si Si O Si Si O O O Si O Si O O Si O O O Si O O O O O Si Si O O Si O O O O O Si Si O O O O O O Si Si O Si O O O Si Si O O Si O O Si O Hf Hf O O O O O O O O O O O O Hf O O Hf Hf O O O Hf Hf O O Hf O Hf Hf O Hf Hf Hf Hf O O Hf O Hf O O O O O O O O O O Hf O O O O Hf Hf Hf Hf O O O O Hf O Hf O O Hf O O La O O O La O La O O Nb O O La La O O O Nb O Nb Nb O O O O O Nb O O O O O O O La Nb", "tags": "010011110010000101000110111100010010000011101100100010111111000110101101212112222211122112221222111211121121112222121111211121222112122222212111111111111111111111111111111111111111", "positions_angstrom": [[7.958, 3.794, 7.531], [6.349, 8.9, 9.927], [5.118, 6.359, 5.231], [9.864, 5.05, 5.98], [3.002, 9.409, 9.544], [0.682, 3.134, 9.627], [3.888, 4.681, 10.382], [4.123, 6.569, 12.644], [9.252, 0.925, 7.682], [0.346, 1.408, 5.55], [4.467, 3.736, 11.563], [6.62, 9.999, 7.545], [1.799, 3.466, 8.494], [5.679, 4.941, 7.32], [5.818, 0.955, 5.372], [4.212, 10.258, 13.401], [1.825, 1.175, 6.227], [6.351, 8.879, 11.562], [1.164, 7.209, 6.438], [4.845, 2.131, 5.923], [5.746, 4.946, 5.687], [6.618, 3.241, 9.547], [6.666, 2.229, 11.891], [1.703, 10.051, 6.233], [1.912, 0.506, 11.829], [6.483, 7.283, 11.755], [6.532, 6.077, 10.685], [6.901, 4.816, 11.65], [5.318, 7.782, 7.561], [0.31, 5.913, 7.012], [3.46, 8.271, 5.886], [1.138, 9.762, 12.441], [8.858, 8.914, 8.712], [5.643, 9.071, 8.494], [3.217, 8.18, 10.595], [2.117, 8.838, 8.311], [7.311, 4.863, 5.222], [4.976, 3.59, 5.171], [1.847, 2.175, 7.515], [2.095, 8.552, 6.713], [9.001, 7.356, 9.243], [5.129, 0.451, 14.523], [7.64, 0.754, 9.776], [9.296, 1.217, 6.053], [9.897, 4.883, 13.24], [3.248, 3.783, 9.169], [4.357, 10.012, 8.812], [9.771, 6.56, 8.037], [7.614, 6.451, 9.507], [6.4, 3.652, 8.004], [5.002, 7.804, 5.961], [8.697, 2.614, 5.477], [9.815, 7.279, 10.592], [8.28, 0.032, 5.504], [10.167, 0.48, 9.931], [9.016, 2.726, 10.781], [5.106, 5.688, 9.953], [8.902, 0.029, 8.988], [7.476, 2.206, 10.485], [1.558, 7.206, 12.547], [6.719, 10.214, 5.908], [3.318, 1.574, 5.649], [5.481, 2.404, 7.433], [0.921, 1.812, 11.775], [-0.063, 1.961, 10.507], [8.514, 4.124, 6.035], [2.368, 0.183, 10.293], [6.064, 8.851, 5.283], [5.932, 3.648, 12.318], [5.049, 9.602, 12.154], [1.253, 4.799, 7.744], [2.931, 7.002, 11.708], [6.034, 3.268, 23.319], [8.788, 10.151, 20.889], [7.499, 3.266, 24.712], [9.97, 8.501, 21.486], [9.985, 4.995, 21.48], [0.781, 6.768, 23.323], [0.781, 10.273, 23.319], [0.784, 3.271, 23.329], [8.757, 10.281, 23.122], [3.545, 8.522, 25.078], [9.696, 1.529, 21.513], [4.41, 10.155, 19.436], [1.463, 7.188, 15.271], [6.351, 5.014, 25.141], [3.508, 10.282, 23.123], [8.143, 10.293, 17.862], [6.534, 8.936, 17.932], [3.543, 5.02, 25.089], [4.921, 8.516, 23.613], [7.504, 6.765, 24.711], [9.335, 1.672, 14.55], [1.106, 8.521, 25.131], [8.759, 3.269, 23.13], [4.915, 1.518, 23.611], [6.063, 4.897, 20.023], [2.042, 1.637, 21.135], [1.321, 10.296, 15.043], [10.165, 1.521, 23.614], [8.654, 3.844, 16.452], [5.889, 8.704, 19.85], [3.082, 10.306, 21.016], [6.356, 8.516, 25.137], [3.458, 6.79, 20.983], [5.578, 1.589, 19.23], [7.504, 10.27, 24.708], [3.304, 3.27, 21.01], [1.115, 5.204, 17.604], [4.294, 1.489, 17.61], [2.253, 6.768, 24.708], [6.031, 10.268, 23.323], [2.252, 3.27, 24.717], [8.791, 5.02, 25.085], [2.228, 5.085, 21.184], [1.1, 1.518, 25.14], [4.621, 8.591, 21.511], [3.126, 5.31, 16.021], [9.331, 0.982, 19.216], [7.774, 5.79, 19.062], [8.79, 1.518, 25.086], [2.187, 8.418, 21.014], [7.436, 8.298, 21.034], [8.688, 6.712, 20.993], [6.348, 1.518, 25.137], [7.471, 10.069, 15.609], [3.542, 1.521, 25.085], [1.103, 5.022, 25.143], [10.168, 8.521, 23.61], [8.706, 3.349, 21.031], [0.713, 8.389, 19.493], [10.167, 5.018, 23.617], [4.627, 3.52, 19.346], [8.758, 6.771, 23.126], [8.796, 8.522, 25.079], [3.511, 6.766, 23.125], [2.252, 10.273, 24.707], [3.508, 3.273, 23.131], [4.916, 5.015, 23.616], [10.161, 6.649, 19.592], [6.032, 6.764, 23.326], [0.859, 5.027, 19.681], [7.037, 2.986, 19.956], [6.844, 7.62, 14.531], [0.103, 4.981, 15.285], [9.654, 10.74, 16.714], [2.02, 3.286, 19.36], [1.275, 10.344, 19.772], [0.026, 5.307, 11.338], [10.032, 3.441, 19.516], [7.232, 2.134, 15.339], [2.391, 6.682, 19.184], [4.706, 4.965, 21.523], [2.33, 6.849, 17.124], [6.827, 1.33, 17.522], [1.257, 8.342, 17.596], [4.793, 9.901, 16.635], [4.861, 6.149, 14.768], [1.311, 2.87, 15.439], [5.864, 3.766, 13.909], [3.942, 7.693, 16.76], [7.92, 5.392, 17.178], [7.585, 9.512, 12.439], [0.304, 1.235, 15.642], [1.291, 8.612, 14.013], [1.076, 1.604, 17.665], [6.177, 5.297, 16.605], [8.964, 6.577, 16.297], [9.25, 9.079, 19.146], [4.623, 1.567, 21.28], [8.001, 8.937, 14.236], [2.594, 5.603, 10.816], [6.995, 10.604, 19.988], [5.125, 6.765, 19.704], [3.351, 9.027, 14.087], [7.446, 5.083, 21.466], [9.84, 8.5, 14.161], [3.212, 0.854, 12.719], [2.904, 3.273, 17.159], [0.631, 1.673, 19.451]]}, "run_times": ["melt and quench of 2 cells with the learned potential PET-MAD, 64 runs (180 atoms): 2,250 to 5,180 s each on 4 vCPUs (AMD EPYC, Intel Xeon).", "r²SCAN relaxation, 128 runs (180 atoms): 137 to 967 s each on 16 vCPUs (AMD EPYC, Intel Xeon).", "HSE06 single point, 4 runs (180 atoms): 591 to 1,078 s each on 16 vCPUs (AMD EPYC, Intel Xeon)."]}